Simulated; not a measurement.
{"formula": "ZrB12", "space_group": "Fm-3m", "property": "relaxed structure and formation energy", "method": {"name": "r²SCAN", "program": "dft", "known_error": "On alloys and other crystals with few anions or none in our tests, it missed measured formation enthalpies by 0.05 eV per atom and volumes by 1.5% on average."}, "notes": ["A learned potential took the relaxation's first steps, and DFT finished it. No distortion of lower symmetry was looked for, except any that an order of spins or orbitals brings, so the crystal may be unstable against one.", "The hull is built from a list of measured and predicted phases of these elements, in the same method. Most of those were relaxed by a learned potential and then loosely by DFT, which in a few left the potential's cell as it was.", "In our tests the cohesive energies of 22 transition metals missed by 0.4 eV per atom on average, and a compound carries its elements' errors in proportion.", "The states at the Fermi level are averaged over about 0.1 eV.", "Our list of phases has no other structure of this formula, so none was compared."], "values": {"formation_energy_eV_per_atom": -0.228, "energy_above_hull_meV_per_atom": 17, "cohesive_energy_eV_per_atom": 6.38, "band_gap_eV": 0.0, "states_at_fermi_level_per_eV_per_atom": 0.1, "unenhanced_sommerfeld_coefficient_mJ_per_K2_per_mol_of_atoms": 0.22, "density_g_per_cm3": 3.63, "volume_Å3_per_atom": 7.77, "magnetic_order": "none", "dimensions_of_bonding": 3, "is_polar": false, "nearest_neighbours_Å": {"B–B": 1.68, "Zr–B": 2.75}, "neighbours": {"Zr": "24 B at 2.75 Å", "B": "5 B (1 at 1.68 and 4 at 1.77 Å) and 2 Zr at 2.75 Å"}, "lowest_mixture_of_other_formulas": [{"formula": "B", "share_of_atoms": 0.769}, {"formula": "ZrB2", "space_group": "P6/mmm", "share_of_atoms": 0.231, "formation_energy_eV_per_atom": -1.063, "structure_is_from": "the Materials Project"}], "energy_above_that_mixture_meV_per_atom": 17}, "measured": ["Measured at 293 K: a = 7.408 Å (Zeitschrift für Kristallographie - New Crystal Structures 217, 301, 2002; COD 8100741). The relaxed volume is 0.6% smaller. In the measured cell, the relaxed fractional coordinates put every atom within 0.01 Å of its measured place.", "The measured bulk modulus is 234 GPa (quoted by Escamilla et al., Solid State Communications, 2012).", "The measured hardness is 27 GPa, a Vickers hardness (quoted by Zhao et al., arXiv:2305.19991, 2023).", "The measured Debye temperature is 970 K, from the low-temperature heat capacity, on a single crystal (Lortz et al., arXiv:cond-mat/0502193, 2005).", "The measured resistivity is 17.95 μΩ cm, with a residual resistivity of 1.925 μΩ cm, at 300 K, by a four-lead method, on a single crystal (Lortz et al., arXiv:cond-mat/0502193, 2005).", "The measured plasma energy is 5.5 eV, at 25 K, by infrared reflectivity and ellipsometry, on a single crystal (Teyssier et al., arXiv:0806.3850, 2008).", "The measured superconducting critical temperature is 5.96 K, by resistivity, magnetisation and heat capacity, on a single crystal (Lortz et al., arXiv:cond-mat/0502193, 2005).", "The measured Sommerfeld coefficient is 4.42 mJ/K² per mole of formula units, at low temperatures, from the heat capacity, on a single crystal (Lortz et al., arXiv:cond-mat/0502193, 2005).", "The measured elastic constants are C₁₁ = 443 GPa, C₁₂ = 129 GPa and C₄₄ = 265 GPa (quoted by Escamilla et al., Solid State Communications, 2012).", "Measured: Sommerfeld coefficient 0.34 mJ/(K² mol of atoms) (at low temperatures, from the heat capacity, on a single crystal).", "Measured: band gap 0 eV (a metal, no gap).", "Measured: density 3.65 g/cm³ (cubic).", "Measured: density 3.6 g/cm³.", "Measured: density 3.63 g/cm³ (D2f (UB12 type), X-ray density).", "Measured: volume 7.82 Å³/atom (293 K, diffraction).", "Measured: volume 7.81 Å³/atom (140 K, diffraction)."], "structure": {"cell": {"a": 7.393}, "sites": [["Zr", "4a", 0, 0, 0], ["B", "48i", 0.5, 0.1696, 0.1696]], "relaxed_in": "r²SCAN", "before_relaxation": {"source": "a measured one from the Crystallography Open Database", "space_group": "Fm-3m", "cell": {"a": 7.408}, "sites": [["Zr", "4a", 0, 0, 0], ["B", "48i", 0.5, 0.1698, 0.1698]]}}, "notes_on_the_results": {"notes": ["The formation energy is relative to ω-Zr (lower in r²SCAN than its usual form) and α-rhombohedral B.", "The relaxed crystal is itself among the listed phases, one from the Materials Project, and the Materials Project or the COD lists a sample in its space group.", "No moments survive from a start with parallel spins."]}, "run_times": {"relaxation_and_ground_state": ["r²SCAN single point, 4 runs (13 atoms): from 2 s (7×7×7 k-mesh, light settings) to 4 s (5×5×5 k-mesh, spin-polarised) on 4 vCPUs (AMD EPYC), summing to 12 s.", "r²SCAN relaxation (13 atoms, 7×7×7 k-mesh, 4 steps): 5 s on 4 vCPUs (AMD EPYC).", "r²SCAN single point with band energies (13 atoms, 432 k-points, bands at 83 k-points): 4 s on 4 vCPUs (AMD EPYC).", "Together these used 84 vCPU-seconds."]}}